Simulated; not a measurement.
{"formula": "TbCo5P3", "space_group": "Pnma", "property": "relaxed structure and formation energy", "method": {"name": "r²SCAN", "program": "our DFT code", "known_error": "On magnetic metals in our tests, it missed measured formation enthalpies by 0.08 eV per atom and volumes by 2% on average. Its competing phases and elements may have used any of our builds. Put on one zero, their energies agreed within 0.13 meV per atom in nine of ten, but about one magnetic run in fifty ended in another state."}, "notes": ["A learned potential took the relaxation's first steps, and DFT finished it. No distortion of lower symmetry was looked for, except any that an order of spins or orbitals brings, so the crystal may be unstable against one.", "The hull is built from a list of measured and predicted phases of these elements, in the same method. Most of those were relaxed by a learned potential and then loosely by DFT, which in a few left the potential's cell as it was.", "The states at the Fermi level are averaged over about 0.1 eV.", "A label such as Co1 counts that element's sites, in the structure's order.", "Tb is calculated as trivalent, with its 4f electrons held in the core, so their moment and levels are left out. Its PAW file is pslibrary's, regenerated with an added f projector that was set by agreement with VASP.", "Holding 4f in the core leaves false steps in formation energy from one lanthanide to the next. The energy above the hull mostly cancels these steps. r²SCAN puts the magnetic metals Cr, Fe and Co too low in energy beside many of their compounds, so one that has been made can seem unstable, most of all where that element is among its competing phases. In our tests, the formation energies of CoSb, Co₂P, Zr₂Co, HfCo₂, FeGe, FeSi and Cr₃Si lay about 0.1 to 0.2 eV per atom above measured ones, but those of Pt's alloys with Cr or Fe (CrPt₃, FePt, FePt₃ and Fe₃Pt) lay about as far below. A frozen 4f shell overstates the lanthanides' contraction.", "r²SCAN can give a metal moments that are too large, or that the real one lacks, and can choose the wrong order."], "caution": "Some of these results are doubtful; see the notes after them.", "structure": {"cell": {"a": 11.661, "b": 3.657, "c": 10.197}, "sites": [["Tb", "4c", 0.2018, 0.25, 0.082], ["Co", "4c", 0.1755, 0.25, 0.7794], ["Co", "4c", 0.1973, 0.25, 0.3829], ["Co", "4c", 0.4328, 0.25, 0.9676], ["Co", "4c", 0.4881, 0.25, 0.5934], ["Co", "4c", 0.4919, 0.25, 0.2123], ["P", "4c", 0.1126, 0.25, 0.581], ["P", "4c", 0.3674, 0.25, 0.7722], ["P", "4c", 0.3921, 0.25, 0.3967]], "relaxed_in": "r²SCAN", "before_relaxation": {"source": "a calculated one from the Materials Project", "space_group": "Pnma", "cell": {"a": 11.731, "b": 3.654, "c": 10.276}, "sites": [["Tb", "4c", 0.2032, 0.25, 0.0832], ["Co", "4c", 0.1759, 0.25, 0.7793], ["Co", "4c", 0.1977, 0.25, 0.3824], ["Co", "4c", 0.4324, 0.25, 0.967], ["Co", "4c", 0.488, 0.25, 0.5937], ["Co", "4c", 0.4895, 0.25, 0.2153], ["P", "4c", 0.1119, 0.25, 0.5814], ["P", "4c", 0.3697, 0.25, 0.7712], ["P", "4c", 0.3914, 0.25, 0.3979]]}}, "values": {"formation_energy_eV_per_atom": -0.779, "energy_above_hull_meV_per_atom": 0, "band_gap_eV": 0.0, "states_at_fermi_level_per_eV_per_atom": 0.38, "unenhanced_sommerfeld_coefficient_mJ_per_K2_per_mol_of_atoms": 0.89, "density_g_per_cm3": 8.35, "volume_Å3_per_atom": 12.08, "magnetic_order_without_4f_moments": "antiferromagnetic", "kind_of_order_is_decided_in_this_method": false, "net_moment_without_4f_moments_μB_per_formula_unit": 0.0, "dimensions_of_bonding": 3, "is_polar": false, "nearest_neighbours_Å": {"Co–P": 2.13, "Tb–P": 2.78}, "neighbours": {"Tb": "6 P (2 at 2.78, 2 at 2.83 and 2 at 2.85 Å), 11 Co at 2.87 to 3.22 Å and 2 Tb at 3.66 Å [TbP₆ trigonal prism; 2 more P at 3.62 to 3.70 Å]", "Co1 and Co2": "4 P at 2.15 to 2.32 Å, 5 Co at 2.53 to 2.76 Å and 3 Tb at 2.97 to 3.10 Å [CoP₄ tetrahedron, angles 104 to 113°]", "Co3": "4 P (1 at 2.13, 1 at 2.15 and 2 at 2.23 Å), 7 Co at 2.50 to 2.73 Å and 1 Tb at 2.94 Å [CoP₄ tetrahedron, angles 98 to 114°]", "Co4": "4 P at 2.30 Å, 5 Co (1 at 2.54, 2 at 2.66 and 2 at 2.71 Å) and 3 Tb (2 at 2.87 and 1 at 3.07 Å) [CoP₄ tetrahedron, angles 105 to 113°]", "Co5": "5 P (1 at 2.21, 2 at 2.46 and 2 at 2.57 Å), 8 Co at 2.58 to 2.76 Å and 1 Tb at 3.22 Å", "P1": "7 Co (5 at 2.15 to 2.25 and 2 at 2.57 Å) and 2 Tb at 2.83 Å", "P2 and P3": "7 Co at 2.13 to 2.46 Å and 2 Tb at 2.78 to 2.85 Å"}, "lowest_mixture_of_other_formulas": [{"formula": "Tb2Co12P7", "space_group": "P-6", "share_of_atoms": 0.636, "formation_energy_eV_per_atom": -0.734, "structure_is_from": "the Materials Project"}, {"formula": "Tb5Co19P12", "space_group": "P-62m", "share_of_atoms": 0.364, "formation_energy_eV_per_atom": -0.837, "structure_is_from": "the Materials Project"}], "energy_above_that_mixture_meV_per_atom": -7}, "notes_on_the_results": {"notes": ["Through its 6 P, Tb shares faces with 2 Tb, edges with 12 Co, and corners with 18 Co. Through their 4 P, Co1, Co2 and Co4 each share edges with 3 Tb and 5 Co, and corners with 2 Tb and 14 Co (Co–P–Co 103 to 149°). Through its 4 P, Co3 shares edges with 1 Tb and 7 Co, and corners with 6 Tb and 10 Co (Co–P–Co 103 to 138°). Through its 5 P, Co5 shares edges with 2 Tb and 10 Co, and corners with 6 Tb and 10 Co (Co–P–Co 118 to 142°).", "The formation energy is relative to hcp Tb (taken without spin, though weak 5d moments would lower that metal by about 20 meV per atom in r²SCAN with 4f frozen), ferromagnetic fcc Co (lower in r²SCAN than its usual form) and black P (measured enthalpies usually start from red P or else from white P, which lies higher).", "Learned potentials relaxed some other structures of this formula and put them higher, and DFT didn't calculate them. The nearest is in space group Cmcm, and is estimated to lie about 60 meV per atom higher.", "The relaxed crystal is itself among the listed phases, one from the Materials Project, and the Materials Project or the COD lists a sample in its space group.", "The magnetic order is undecided, since the lowest states are too close to rank with confidence."]}, "run_times": {"relaxation_and_ground_state": ["The learned potential PET-OMat, first guess at the structure, which DFT may not use (36 atoms): 10 s on 4 vCPUs (Intel Xeon).", "Our DFT code, r²SCAN single point (36 atoms, 24 k-points, spin-polarised): 78 s on 4 vCPUs (Intel Xeon).", "Our DFT code, r²SCAN single point, 63 runs: from 28 s (36 atoms, 108 k-points, light settings) to 5.5 min (72 atoms, 60 k-points, spin-polarised, light settings) on 16 vCPUs (Intel Xeon), summing to 2.3 h.", "Our DFT code, r²SCAN relaxation, 3 runs (36 atoms, 96 k-points, spin-polarised): from 2.0 min (6 steps) to 3.1 min (5 steps) on 16 vCPUs (Intel Xeon), summing to 7.9 min.", "Our DFT code, r²SCAN single point, with its SCF unconverged, 2 runs (36 atoms, 108 k-points, spin-polarised, light settings): 16 to 27 min each on 16 vCPUs (Intel Xeon).", "Our DFT code, r²SCAN single point, 2 runs (36 atoms, 108 k-points, spin-polarised, light settings): 12 to 16 min each on 32 vCPUs (Intel Xeon).", "Our DFT code, r²SCAN single point with band energies (36 atoms, 216 k-points, bands at 117 k-points, spin-polarised): 7.5 min on 16 vCPUs (Intel Xeon).", "Together these used 66 vCPU-hours."]}}